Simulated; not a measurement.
{"formula": "AuRh(SO4)2", "space_group": "C2/m", "property": "Bader charges", "method": {"name": "r²SCAN, with Bader's analysis of the density", "program": "our DFT code", "known_error": "In our tests on over 100 crystals, our DFT code's and VASP's mean charges of an element differed by 0.01 e in the median, and by about 0.3 e at most, in perchlorates, where our DFT code's match a calculation with all the electrons."}, "notes": ["A Bader charge is not an oxidation state: in a salt it's usually smaller, and in an alloy it also counts how the atoms share the space.", "Our own script averages the atoms' charges, and gives any maximum of the density on a bond between two like atoms of a non-metal or metalloid to those atoms.", "The values leave out spin–orbit coupling.", "The remaining notes are on the crystal's structure and ground state.", "In our tests on compounds of Rh, Ir, Pd, Pt or Au with oxygen or a halogen, the gap in r²SCAN was typically 30 to 50% narrower than HSE06's, which may itself be too wide.", "With spin–orbit coupling a gap in r²SCAN is usually too narrow, so it needn't be nearer the real one than the gap without."], "structure": {"cell": {"a": 8.079, "b": 5.206, "c": 8.03, "beta": 98.53}, "sites": [["Au", "2a", 0, 0, 0], ["Rh", "2c", 0, 0, 0.5], ["S", "4i", 0.3324, 0, 0.3069], ["O", "4i", 0.2349, 0, 0.1384], ["O", "4i", 0.2383, 0, 0.4507], ["O", "8j", 0.0578, 0.268, 0.6831]], "relaxed_in": "r²SCAN", "starting_structure": "a calculated one from the Alexandria database"}, "values": {"mean_charges_e": {"Au": 0.7, "Rh": 1.59, "S": 4.07, "O": -1.3}, "mean_basin_volumes_Å3": {"Au": 27.7, "Rh": 11.8, "S": 3.6, "O": 14.1}}, "ground_state": {"method": "r²SCAN", "program": "our DFT code", "energy_above_hull_meV_per_atom": 67, "magnetic_order": "none"}, "notes_on_the_results": {"notes": ["The basins leave out 5% of the cell, where the density is under 0.001 electrons per bohr³."]}, "run_times": {"this_property": ["Our DFT code, r²SCAN single point with Bader charges (12 atoms, 256 k-points): 27 s on 4 vCPUs (AMD EPYC)."]}}